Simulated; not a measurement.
{"formula": "Ag3PS4", "space_group": "Pmn2_1", "property": "pair of antisites", "of": {"defect": "P and S on each other's sites", "charge": 0}, "method": {"name": "r²SCAN supercell, relaxed in a fixed cell", "program": "dft", "known_error": "It wasn't checked against measurement; in seven tests a larger cell changed it by up to 0.34 eV, and may change it by more where the two atoms aren't neighbours or leave their sites."}, "notes": ["Two nearby atoms of unlike elements, from among P and S, were exchanged in a supercell of 64 atoms that repeats every 12.2 Å, and all atoms were relaxed in the fixed cell.", "Only the neutral defect was calculated, though in a crystal with a gap a charged one may cost less.", "An element's sites are numbered in the order in which the structure lists them.", "The remaining notes are on the crystal's structure and ground state.", "r²SCAN puts Cu's and Ag's filled d levels too high, so such a compound's gap is typically 0.6 to 1.1 eV too narrow, and can close."], "values": {"energy_to_exchange_two_nearby_atoms_eV": 3.73}, "structure": {"cell": {"a": 7.638, "b": 6.907, "c": 6.51}, "sites": [["Ag", "2a", 0, 0.1479, 0], ["Ag", "4b", 0.2234, 0.2996, 0.4452], ["P", "2a", 0, 0.8054, 0.4688], ["S", "2a", 0, 0.0763, 0.6011], ["S", "2a", 0, 0.8084, 0.1543], ["S", "4b", 0.2202, 0.6568, 0.567]], "relaxed_in": "r²SCAN", "starting_structure": "a measured one from the Crystallography Open Database"}, "ground_state": {"method": "r²SCAN", "program": "dft", "energy_above_hull_meV_per_atom": 0, "magnetic_order": "none"}, "notes_on_the_results": {"notes": ["The cheapest pair is P–S3 (2.07 Å), whose exchange takes 3.73 eV.", "The mean distance to the atoms that were nearest to each site goes from 2.06 to 2.11 Å with S on P's site and from 2.07 to 2.04 Å with P on S3's site.", "The crystal's gap in r²SCAN is 1.52 eV, and the swap leaves no level deep in it, and no free electrons or holes. Its empty levels lie down to about 0.3 eV under the conduction band.", "A learned potential (PET-OMat) gave DFT its first guesses, and found no other low minimum by pushing the atoms around this pair, leaving aside any in which it goes back. Also relaxed: P–S1 (2.06 Å), 0.02 eV higher; P–S2 (2.05 Å), 0.14 eV higher. The relaxation kept any symmetry that the pair has, which may be all that stops its atoms from going back."]}, "run_times": {"this_property": ["The learned potential PET-OMat, relaxations of a supercell with an antisite pair (64 atoms, 3 defect positions): 62 s on 16 vCPUs (AMD EPYC).", "r²SCAN relaxation in a fixed cell, 4 runs (64 atoms, 4 k-points): from 70 s (4 steps) to 8.0 min (12 steps) on 16 vCPUs, summing to 14 min.", "r²SCAN single point, 10 runs (64 atoms): from 36 s (16 k-points) to 3.5 min (4 k-points, spin-polarised) on 16 vCPUs, summing to 16 min.", "r²SCAN single point, 2 runs (16 atoms): 11 s (16 k-points) and 29 s (64 k-points) on 4 vCPUs (Intel Xeon).", "Together these used 8.3 vCPU-hours.", "Its runs, timed or not, include those on the perfect crystal."]}}